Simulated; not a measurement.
{"formula": "SrCrO3", "space_group": "P2_1/m", "property": "magnetic ground state among collinear orders", "method": {"name": "r²SCAN+U (U = 1 eV on Cr)", "program": "dft", "known_error": "On oxides and halides with a U in our tests, it told rightly whether a magnet has a net moment or is an antiferromagnet in 158 of 184, missed measured ordered moments by 0.3 μB on average, and gave an order to 10 of 11 that really have none. Its competing phases and elements may have used any of our builds. Put on one zero, their energies agreed within 0.13 meV per atom in nine of ten, but about one magnetic run in fifty ended in another state."}, "notes": ["The moments are spins alone, and a site's is that within a sphere whose radius is about 0.4 of its atom's shortest bond.", "A label such as Cr1 counts that element's sites, in the structure's order.", "With a U, an order of the d orbitals can distort a crystal far more than it really does."], "caution": "Some of these results are doubtful; see the notes after them.", "structure": {"cell": {"a": 5.43, "b": 13.416, "c": 5.435, "beta": 119.17}, "sites": [["Sr", "2e", 0.0028, 0.25, 0.9825], ["Sr", "4f", 0.3352, 0.0944, 0.6593], ["Cr", "2a", 0, 0, 0], ["Cr", "4f", 0.3335, 0.6553, 0.6802], ["O", "2e", 0.514, 0.25, 0.0087], ["O", "2e", 0.5188, 0.25, 0.4773], ["O", "2e", 0.974, 0.25, 0.4734], ["O", "4f", 0.159, 0.5811, 0.3274], ["O", "4f", 0.1599, 0.5806, 0.8346], ["O", "4f", 0.3402, 0.0817, 0.167]], "relaxed_in": "r²SCAN+U (U = 1 eV on Cr)", "starting_structure": "a calculated one from the Materials Project"}, "values": {"magnetic_order": "antiferromagnetic", "kind_of_order_is_decided_in_this_method": true, "net_moment_μB_per_formula_unit": 0.0, "site_moments_μB": {"Cr1": [1.68, -1.68], "Cr2": [1.56, -1.56], "O1": [0.03, -0.03], "O2": [0.05, -0.05], "O5": [0.07, -0.07]}, "list_of_orders": [{"order": "the ground state's order (spins opposed in none of the Cr–Cr pairs at 2.53 Å, half at 3.76 Å and all at 3.84 Å)", "energy_meV_per_magnetic_atom": -39}, {"order": "spins opposed in all of the Cr–Cr pairs at 2.53 Å, half at 3.76 Å and all at 3.84 Å", "energy_meV_per_magnetic_atom": -32}, {"order": "spins opposed in none of the Cr–Cr pairs at 2.53 Å, none at 3.76 Å and all at 3.84 Å", "energy_meV_per_magnetic_atom": -28}, {"order": "spins opposed in none of the Cr–Cr pairs at 2.53 Å, half at 3.76 Å and none at 3.84 Å", "energy_meV_per_magnetic_atom": -26}, {"order": "spins opposed in none of the Cr–Cr pairs at 2.53 Å, all at 3.76 Å and all at 3.84 Å", "energy_meV_per_magnetic_atom": -2.7}, {"order": "parallel spins", "energy_meV_per_magnetic_atom": 0}]}, "ground_state": {"method": "r²SCAN+U", "program": "dft", "energy_above_hull_meV_per_atom": 36}, "notes_on_the_results": {"notes": ["By their coarse meshes of k-points, the list's energies can be several meV off.", "The crystal's relaxation began in space group P6_3/mmc with 30 atoms in the primitive cell, and didn't keep that symmetry.", "Spins are parallel out to 3.70 Å, and opposed in all of the Cr1–Cr2 pairs at 3.79 Å and in all at 3.84 Å. The spins form alternating (101) layers, 2.8 Å apart. In the usual hexagonal axes of the undistorted crystal, they are (110) layers. The pairs that O bridges at over 140° are Cr–O–Cr at 3.70 Å (177°), all parallel; and Cr–O–Cr at 3.79 Å (178°) and 3.84 Å (176°), all opposed.", "This is the lowest state found from 28 collinear starts. The list's distances and energies, per Cr, are from rougher runs with fewer k-points, on the structure to which parallel spins first relaxed. With the two compared states relaxed and with the full k-points, this state lies 37 meV per Cr below parallel spins. The list leaves out further states, from −25 up. In the list, the state at −2.7 is a metal.", "Parallel spins gain 18.7 meV per Cr by a distortion that changes the crystal's symmetry, to which an opposed order led, and the comparison allows for that.", "The electrons with a U may settle in several states, and this is the lowest that a search found in this cell. The orbitals with a U have less symmetry than the starting structure, and the atoms were free to follow.", "In our tests on oxides of tetravalent or pentavalent Cr, so narrow a gap in r²SCAN with a U was typically a quarter of HSE06's. So it may be several times too narrow, though the only one that we could set against measurement was too wide."]}}